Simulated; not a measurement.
{"formula": "CoSb(PO4)2", "space_group": "P-1", "property": "refractive index and optical absorption", "method": {"name": "r²SCAN+U by independent particles, moved to HSE06's gap, without excitons, local fields, phonons or spin–orbit coupling", "program": "dft", "known_error": "We have no test on magnets, and in our tests on 54 other crystals with direct gaps over 1.2 eV, it missed the refractive index measured below the gap by 3% on average."}, "notes": ["In a magnet one shift for all transitions is crude, and those within an ion's own shell, which colour many such crystals, are missing. If p, d or f levels of Sb form a band edge, spin–orbit coupling mixes them, which can brighten a weak or forbidden transition, though not one that parity forbids, and can shrink the spread between polarisations.", "The onsets share the error of HSE06's gap. In our tests on 44 magnetic insulators of 3d metals, HSE06 missed the measured gap, mostly an edge of absorption, by 0.7 eV on average, and was usually too wide.", "Coordinates of k are in the reciprocal axes of the conventional cell.", "The remaining notes are on the crystal's structure and ground state.", "In our tests on oxides, the gap in r²SCAN with a U missed measured ones by 0.5 eV on average, and was about as often too wide as too narrow.", "r²SCAN+U can choose the wrong magnetic order, or give one to a crystal that really has none."], "caution": "The crystal's structure or ground state is in some doubt; see the notes after the results.", "structure": {"cell": {"a": 4.894, "b": 11.72, "c": 11.515, "alpha": 65.03, "beta": 84.29, "gamma": 84.12}, "sites": [["Co", "2i", 0.0901, 0.4814, 0.3097], ["Co", "2i", 0.1925, 0.0212, 0.7535], ["Sb", "2i", 0.2808, 0.7989, 0.5195], ["Sb", "2i", 0.4359, 0.2742, 0.0186], ["P", "2i", 0.1001, 0.8298, 0.0679], ["P", "2i", 0.1785, 0.3152, 0.5875], ["P", "2i", 0.2668, 0.1047, 0.3195], ["P", "2i", 0.3612, 0.5672, 0.8391], ["O", "2i", 0.0877, 0.9123, 0.1367], ["O", "2i", 0.1451, 0.3845, 0.6729], ["O", "2i", 0.1181, 0.7068, 0.4376], ["O", "2i", 0.1394, 0.9808, 0.3423], ["O", "2i", 0.1923, 0.1951, 0.9508], ["O", "2i", 0.1979, 0.6196, 0.7191], ["O", "2i", 0.2823, 0.8816, 0.9333], ["O", "2i", 0.1339, 0.1607, 0.4109], ["O", "2i", 0.2074, 0.2013, 0.1777], ["O", "2i", 0.2883, 0.7038, 0.1287], ["O", "2i", 0.2357, 0.4372, 0.93], ["O", "2i", 0.3433, 0.1868, 0.6504], ["O", "2i", 0.3265, 0.3863, 0.4559], ["O", "2i", 0.3054, 0.6569, 0.9093], ["O", "2i", 0.3342, 0.4502, 0.1816], ["O", "2i", 0.4243, 0.9205, 0.6691]], "relaxed_in": "r²SCAN+U (U = 2.3 eV on Co)", "starting_structure": "a calculated one from the Materials Project"}, "values": {"refractive_index_at_long_wavelengths": 1.79, "electronic_permittivity": 3.21, "refractive_index_at_589_nm": 1.83, "refractive_index_at_589_nm_by_polarisation": {"at 33° from a": 1.79, "at 36° from c": 1.84, "at 39° from b": 1.84}, "birefringence_at_long_wavelengths": 0.046, "birefringence_at_589_nm": 0.05, "abbe_number": 32, "onset_of_direct_absorption_at_1_per_μm_eV": 3.5, "onset_above_band_gap_eV": 0.45, "onset_of_direct_absorption_at_10_per_μm_eV": 5.49, "direct_absorption_at_589_nm_per_μm": 0, "efficiency_of_an_ideal_solar_cell_0.5_μm_thick_by_direct_absorption_percent": 1.5}, "ground_state": {"method": "r²SCAN+U", "program": "dft", "energy_above_hull_meV_per_atom": 55, "magnetic_order": "antiferromagnetic"}, "notes_on_the_results": {"notes": ["Every transition is moved up by 0.80 eV, which makes the least direct gap 3.15 eV, as in HSE06. The band gap in HSE06 is 3.05 eV, and without phonons nothing is absorbed between the two.", "The transition across r²SCAN+U's least direct gap, at the zone-boundary point k = (0, 0, 0.5), is weak: its Kane energy 2|p|²/m is 0.01 eV, as a mean over polarisations. No transition at that point up to 3.0 eV higher has a mean Kane energy of 1 eV.", "Direct absorption that is under 1 per μm, but can still matter in a thick piece, begins at the least direct gap of 3.15 eV.", "Some polarisation reaches 1 per μm at 3.29 eV, and at 4.30 eV all of them do, a spread of 1.01 eV. The first polarisation lies at 42° from c and the last at 19° from a, 72° apart. In between, the strongest absorption falls back to 1.0 per μm, at 3.42 eV.", "Up to 10 eV, the mean ε₂, smoothed by 0.1 eV, has a peak of 2.6 at 6.9 eV.", "Sunlight (AM1.5G) offers 1.6 mA/cm² above the band gap of 3.05 eV, of which a film 500 nm thick on a mirror, with no reflection at its front, absorbs 0.6 by direct transitions. With only the radiative loss of a perfect absorber with that gap, a film's efficiency would be 1.5%.", "The remaining notes are on the crystal's structure and ground state.", "The crystal's relaxation moved far from the starting structure."]}, "run_times": {"this_property": ["HSE06 single point with band energies (48 atoms, 20 k-points, bands at 6 k-points, spin-polarised): 4.3 min on 32 vCPUs (Intel Xeon).", "r²SCAN+U single point with independent-particle optics (48 atoms, 72 k-points, 333 bands, k·p interpolation between the k-points, spin-polarised): 13 min on 16 vCPUs (Intel Xeon).", "r²SCAN+U single point with independent-particle optics (48 atoms, 72 k-points, 1 k-point for the optics, 86 empty bands, spin-polarised): 23 min on 16 vCPUs (Intel Xeon).", "Together these used 12 vCPU-hours."]}}